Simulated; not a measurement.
{"material": "amorphous Ge₂₁S₇₉", "nominal_atomic_percent": {"Ge": 21.0, "S": 79.0}, "how_its_cells_were_made": "A learned potential (a NEP) cooled 6 melts of about 100 atoms (starting temperature 1200 K) at 0.7 K/ps, under 0.3 GPa, and another, PET-MAD, annealed them. VASP, in r²SCAN+rVV10 without spin, then relaxed each glass's atoms and volume at 0 K. The melts were cooled under a load, which was chosen to bring six trial glasses near their measured densities. So fast a quench leaves more disorder than a real glass has, and the composition may really crystallise or unmix.", "cells": 6, "density": {"method": "The volume that VASP's r²SCAN+rVV10 gave after the learned potential's quench.", "known_error": "It was about 4% under the measured density in 32 chalcogenide glasses and films.", "g_per_cm3": 2.44}, "thermal_conductivity": {"method": "Calculated by the harmonic theory of Allen and Feldman, in r²SCAN+rVV10 without spin, by our plane-wave PAW DFT code. That relaxed each cell's atoms again at its volume, to 0.003 eV/Å, and found its force constants by perturbation theory, at 300 eV and Γ. They were interpolated to 4×4×4 wavevectors, with the long-ranged forces of the Born charges. A mode's diffusivity sums its couplings to the others by the heat flux, and we gave that sum's delta function a Gaussian's standard deviation of 0.63 to 0.65 meV, which is four spacings of the lower half of the modes. The modes have Bose–Einstein statistics, and the structure is frozen at every temperature. Anharmonicity, the long free paths of sound waves, any electrons' heat and a film's interfaces are left out.", "known_error": "It usually reads low, and it failed its check on changes. For about 35 chalcogenide glasses and films at room temperature, it gave a median of about 0.75 of the measured value, and 0.6 to 1.15 for eight in ten. Most bulk selenides read about 0.7, as did Ge₂Sb₂Te₅, the best-measured film, while one laboratory's films and two Te-rich glasses mostly read high. It followed the changes among bulk Ge–Ga–Se glasses, but among like tellurides it did worse than assuming none. Other temperatures are unchecked, and many such glasses soften or crystallise below 600 K.", "numerical_tests": "In tests on about ten chalcogenide cells, another k-point moved the value at 300 K by up to 4%, and the recommended 500 eV by about 1% at most. Leaving out the Born charges' forces lowered it by 2 to 6%. VASP's force constants, with our own sum, gave 7% more in one cell. Twice the atoms moved GeSe₂'s by −1 ± 3%.", "cautions": ["Some of these results are doubtful; see the notes after them."], "at_300_k_w_per_m_k": 0.162, "its_standard_error_over_the_cells": 0.006, "by_cell_at_300_k_w_per_m_k": {"1": 0.147, "2": 0.152, "3": 0.174, "4": 0.174, "5": 0.148, "6": 0.175}, "thermal_diffusivity_at_300_k_mm2_per_s": 0.123, "by_temperature_w_per_m_k": {"100 K": 0.134, "150 K": 0.147, "200 K": 0.155, "250 K": 0.159, "300 K": 0.162, "400 K": 0.165, "500 K": 0.166, "600 K": 0.167}, "notes_on_the_results": {"cautions": ["In cell 3, some interpolated modes away from Γ are imaginary, and are left out."]}}, "minimum_thermal_conductivity": {"method": "Cahill and Pohl's formula, for comparison, with the speeds of sound from Voigt's averages of VASP's r²SCAN+rVV10 elastic constants. For those a learned potential proposed how the ions follow a strain.", "known_error": "It reads high. For about 35 chalcogenides, the value at 300 K was a median 1.3 times the measured one, and 1.1 to 2.1 for eight in ten. Such cells' Young's moduli average about 14% under the measured ones, so the speeds are probably a little low.", "longitudinal_and_transverse_speeds_km_per_s": [2.45, 1.27], "at_300_k_w_per_m_k": 0.3, "at_high_temperature_w_per_m_k": 0.3}, "thermodynamics": {"method": "Our harmonic sums over the same r²SCAN+rVV10 modes of our DFT code, at constant volume.", "known_error": "They weren't checked against measurements. They leave out anharmonicity, expansion, the glass transition and the configurational entropy.", "heat_capacity_j_per_g_k": {"100 K": 0.307, "150 K": 0.405, "200 K": 0.469, "250 K": 0.511, "300 K": 0.538, "400 K": 0.568, "500 K": 0.584, "600 K": 0.593}, "vibrational_entropy_at_300_k_j_per_k_and_mole_of_atoms": 31.1, "zero_point_energy_mev_per_atom": 43.5}, "vibrations": {"method": "Our sums over the same harmonic r²SCAN+rVV10 modes and Allen–Feldman diffusivities of our DFT code, with the cells pooled. A participation ratio is 1 where all atoms share a mode's energy equally.", "known_error": "They weren't checked against measurements. In four cells of various glasses, VASP's wavenumbers agreed within about 5 cm⁻¹ (root mean square). So small a cell describes the lowest band poorly, and overstates a localised mode's participation ratio.", "columns": ["per cent of the modes", "their mean diffusivity in mm²/s", "per cent of the conductivity at 300 K", "their mean participation ratio at Γ", "per cent of the infrared intensity at Γ, by the Born charges of every cell"], "by_wavenumber_per_cm": {"0 to 50": [9.6, 0.397, 35.1, 0.49, 0.1], "50 to 100": [15.1, 0.214, 29.6, 0.45, 0.7], "100 to 150": [14.5, 0.123, 16.0, 0.37, 3.1], "150 to 200": [12.5, 0.077, 8.4, 0.3, 6.2], "200 to 250": [6.8, 0.031, 1.8, 0.14, 2.2], "250 to 300": [1.3, 0.005, 0.0, 0.05, 0.4], "300 to 350": [8.2, 0.022, 1.4, 0.11, 15.6], "350 to 400": [13.9, 0.055, 5.4, 0.19, 52.7], "400 to 450": [9.7, 0.032, 2.1, 0.13, 16.2], "450 to 500": [7.5, 0.003, 0.2, 0.04, 2.6], "500 to 550": [1.0, 0.001, 0.0, 0.02, 0.2]}}, "dielectric_response": {"method": "Perturbation theory in r²SCAN+rVV10 by our DFT code, on one shifted k-point, with the ions' part from the harmonic modes at Γ. One soft mode can dominate that part in a cell, so these are medians over every cell.", "known_error": "These weren't checked against measurements, and defect levels in a quenched cell's gap can inflate them. In 99 chalcogenide cells the electronic constant was a median 6% above that of a method in VASP, and the static one 9%.", "electronic_dielectric_constant": 4.36, "static_dielectric_constant": 5.42, "mean_born_charges_e": {"Ge": 2.39, "S": -0.64}}, "run_times": ["r²SCAN+rVV10 relaxation, perturbation theory with a field and Allen–Feldman sums in our DFT code, 6 runs (100 atoms): 449 to 708 s each on 16 vCPUs (AMD EPYC)."]}